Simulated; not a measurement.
{"material": "amorphous Si₇₆La₁₈Al₆ oxynitride with 59% N", "nominal_atomic_percent": {"Al": 2.45, "La": 7.34, "N": 34.94, "O": 24.28, "Si": 31.0}, "how_its_cells_were_made": "The learned potential PET-MAD-S 1.6 cooled 6 melts of about 102 atoms (starting temperature 3400 to 3800 K) at 74 to 83 K/ps, with its pressure corrected to DFT's, to 45% of their starting temperature, and then to 300 K in a few ps. VASP, in r²SCAN+rVV10 without spin, then relaxed each glass's atoms and volume at 0 K. Springs kept the hot anions from pairing. So fast a quench leaves more disorder than a real glass has, and the composition may really crystallise or unmix.", "cell": "Number 5 of 6. One cell's values scatter about the glass's.", "atoms_in_the_cell": {"Al": 3, "La": 7, "N": 36, "O": 25, "Si": 32}, "structure": {"method": "A learned potential's quench, last relaxed in r²SCAN+rVV10 by our DFT code.", "cubic_cell_side_angstrom": 10.918, "positions_angstrom": {"Al": [[9.95, 10.87, 9.61], [3.29, 3.31, 9.54], [7.97, 8.57, 10.07]], "La": [[2.43, 5.96, 3.56], [4.07, 6.38, 10.31], [0.62, 8.04, 0.51], [4.68, 2.09, 4.15], [3.09, 0.03, 10.49], [0.79, 0.46, 2.64], [6.01, 2.49, 0.34]], "N": [[8.22, 10.18, 9.33], [0.86, 9.99, 4.82], [7.27, 9.28, 2.19], [6.91, 5.34, 4.45], [0.93, 1.41, 6.51], [2.54, 1.15, 4.62], [5.99, 7.56, 4.68], [9.45, 4.71, 3.84], [3.38, 8.14, 3.69], [0.07, 7.16, 4.69], [6.17, 5.86, 7.46], [10.4, 0.41, 0.39], [4.55, 9.04, 6.32], [6.35, 5.21, 10.25], [5.19, 10.2, 8.72], [9.99, 5.99, 7.08], [3.53, 4.12, 0.22], [0.65, 4.01, 8.22], [9.69, 3.13, 6.43], [5.35, 10.22, 4.25], [8.61, 7.13, 3.09], [6.93, 4.09, 2.01], [8.88, 4.7, 8.91], [2.15, 9.77, 1.4], [6.27, 6.72, 1.83], [2.92, 8.43, 8.99], [3.4, 4.62, 8.17], [10.64, 3.33, 10.86], [7.08, 10.23, 6.64], [2.42, 10.24, 7.33], [10.29, 1.6, 8.76], [8.04, 2.7, 4.28], [4.93, 1.08, 6.34], [8.18, 7.17, 8.94], [4.87, 9.44, 1.66], [6.55, 1.06, 2.46]], "O": [[4.51, 2.1, 9.14], [10.2, 9.15, 2.87], [3.37, 3.86, 2.97], [6.31, 8.2, 10.59], [0.2, 2.66, 4.25], [10.91, 6.75, 9.64], [3.01, 7.26, 1.29], [8.4, 0.1, 4.2], [1.98, 2.14, 9.63], [1.64, 2.34, 1.63], [9.32, 1.78, 2.26], [2.17, 3.73, 5.8], [0.46, 9.7, 9.34], [0.31, 6.31, 2.32], [4.09, 1.76, 1.43], [8.36, 2.66, 10.9], [8.68, 5.35, 0.56], [5.6, 3.36, 7.17], [0.53, 8.22, 7.21], [9.22, 8.96, 5.38], [4.51, 5.38, 5.73], [9.1, 8.35, 0.59], [9.44, 0.36, 6.59], [1.7, 6.01, 6.5], [6.82, 1.38, 8.44]], "Si": [[3.31, 8.74, 2.09], [9.17, 4.1, 10.54], [3.04, 3.09, 1.52], [5.4, 1.84, 7.75], [3.93, 9.41, 7.87], [6.95, 6.79, 3.47], [7.22, 5.77, 8.87], [10.3, 1.6, 7.09], [1.78, 0.03, 5.85], [1.49, 9.09, 8.22], [7.74, 4.2, 3.5], [0.47, 2.7, 9.43], [6.03, 10.37, 2.69], [9.65, 3.28, 4.72], [9.99, 4.34, 7.55], [9.66, 6.46, 8.73], [6.88, 10.61, 8.38], [8.8, 8.58, 2.19], [5.53, 10.47, 5.98], [1.95, 4.57, 7.24], [1.5, 2.33, 5.25], [6.03, 6.14, 5.66], [4.64, 8.64, 4.68], [9.76, 1.9, 0.65], [6.14, 8.35, 1.25], [4.83, 4.75, 7.24], [8.47, 10.36, 5.71], [7.03, 5.4, 0.93], [8.03, 1.37, 3.23], [10.06, 6.25, 3.46], [0.32, 6.87, 6.36], [10.62, 8.88, 4.53]]}}, "density": {"method": "The volume that VASP's r²SCAN+rVV10 gave after the learned potential's quench.", "known_error": "It was 4% from the measured density (root mean square) in 45 oxide glasses and dense films.", "g_per_cm3": 3.64}, "thermal_conductivity": {"method": "Calculated by the harmonic theory of Allen and Feldman, in r²SCAN+rVV10 without spin, by our plane-wave PAW DFT code. That relaxed the cell's atoms again at its volume, to 0.003 eV/Å, and found its force constants by perturbation theory, at 500 eV and Γ. They were interpolated to 4×4×4 wavevectors, with the long-ranged forces of the Born charges. A mode's diffusivity sums its couplings to the others by the heat flux, and we gave that sum's delta function a Gaussian's standard deviation of 1.5 meV, which is four spacings of the lower half of the modes. The modes have Bose–Einstein statistics, and the structure is frozen at every temperature. Anharmonicity, the long free paths of sound waves, any electrons' heat and a film's interfaces are left out.", "known_error": "It usually reads low, and it failed its check on films. For about 55 bulk oxide glasses at room temperature, it gave a median 0.8 of the measured value, and 0.65 to 1.1 for eight in ten. About a quarter of those were measured as diffusivities, which we multiplied by our own heat capacities. For 19 oxide and nitride films the median was 0.8 too, but that range was 0.5 to 1.6, and it predicted the changes between one laboratory's films no better than assuming none. In–Zn and In–Ga–Zn oxides read 0.45 to 0.75, and no oxide of Hf or Zr could be checked. Other temperatures are nearly unchecked, and the cold values can be much lower still, as Si₃N₄'s was at 100 K.", "at_300_k_w_per_m_k": 0.875, "along_x_y_and_z_at_300_k_w_per_m_k": [0.814, 0.899, 0.912], "by_temperature_w_per_m_k": {"100 K": 0.358, "150 K": 0.545, "200 K": 0.687, "250 K": 0.794, "300 K": 0.875, "400 K": 0.985, "500 K": 1.05, "600 K": 1.1}}, "dielectric_response": {"method": "Perturbation theory in r²SCAN+rVV10 by our DFT code, on a shifted 2×2×2 mesh, with the ions' part from the harmonic modes at Γ. One soft mode can dominate that part in a cell.", "known_error": "These weren't themselves checked against measurements. In 356 oxide cells both constants were a median 2% above those of a method in VASP, whose static constant erred by about 25% against measured oxides. That one was 1.6 to 1.8 times too high for five of nine films with much La or Zr, and only 0.4 to 0.6 of the four highest measured constants, those of Nb₂O₅, SrTa₂O₆, LaLuO₃ and a bismuth borate.", "electronic_dielectric_constant": 3.72, "static_dielectric_constant": 11.7, "mean_born_charges_e": {"Al": 2.67, "La": 4.04, "N": -2.4, "O": -2.06, "Si": 3.18}}, "run_times": ["r²SCAN+rVV10 relaxation, perturbation theory with a field and Allen–Feldman sums in our DFT code (103 atoms): 445 s on 16 vCPUs (AMD EPYC)."]}